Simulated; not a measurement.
{"formula": "Ir2HfAl", "space_group": "P4/mmm", "property": "electric field gradients and quadrupole couplings", "method": {"name": "r²SCAN", "program": "dft", "known_error": "These runs use's own PAW data, which differ from the ground state's."}, "notes": ["The gradients are for atoms at rest. Vzz is the tensor's principal value of largest size. A coupling is the size of eQVzz/h, for the isotope's tabulated quadrupole moment Q (Stone, IAEA, INDC(NDS)-0833, 2021).", "Spin–orbit coupling is left out, which can move the gradients at and beside Ir and Hf. In our tests it moved some heavy elements' by next to nothing, and Bi's in Bi₂Se₃ by over half."], "caution": "Some of these results are doubtful; see the notes after them.", "structure": {"cell": {"a": 2.993, "c": 6.842}, "sites": [["Ir", "2g", 0, 0, 0.2752], ["Hf", "1c", 0.5, 0.5, 0], ["Al", "1d", 0.5, 0.5, 0.5]], "relaxed_in": "r²SCAN", "starting_structure": "a calculated one from the Alexandria database"}, "values": {"sites": {"Ir": {"Vzz_1e21_V_per_m2": -4.23, "asymmetry": 0.0, "Vzz_axis": "along c", "isotope": "191Ir", "quadrupole_coupling_size_MHz": 83.4, "highest_NQR_line_MHz": 41.7}, "Hf": {"Vzz_1e21_V_per_m2": -8.63, "asymmetry": 0.0, "isotope": "177Hf", "quadrupole_coupling_size_MHz": 703, "highest_NQR_line_MHz": 151}, "Al": {"Vzz_1e21_V_per_m2": -0.34, "asymmetry": 0.0, "isotope": "27Al", "quadrupole_coupling_size_MHz": 1.22, "highest_NQR_line_MHz": 0.367}}}, "ground_state": {"method": "r²SCAN", "program": "dft", "energy_above_hull_meV_per_atom": 40, "magnetic_order": "none"}, "notes_on_the_results": {"notes": ["By Löwdin's projections in the DFT code, Ir's d orbitals hold 8.07 electrons, and dxy + dx²−y² − (dxz + dyz)/2 − dz² is −0.08, with z along the axis of Vzz. These counts move charge from anions to cations, so they compare only between sites with like neighbours, and to about 0.03 electron. A positive imbalance makes Vzz more positive, but uneven p orbitals, which aren't counted, often outweigh it.", "The gradient at Ir is less sure than the known error says.", "At Hf and Al, a coarser mesh of k-points may change the gradient by up to a quarter, or by 0.04 × 10²¹ V/m² where it is small.", "The remaining notes are on the crystal's structure and ground state.", "The crystal lies 40 meV per atom above another structure of this formula, one from OQMD in space group I4/mmm."]}, "run_times": {"this_property": ["r²SCAN single point with electric field gradients (4 atoms, 15,884 k-points): 1.7 min on 4 vCPUs (Intel Xeon).", "r²SCAN single point with electric field gradients on a coarser k-mesh as a check (4 atoms, 6,272 k-points): 26 s on 4 vCPUs (Intel Xeon).", "r²SCAN single point (4 atoms, 3,388 k-points): 36 s on 4 vCPUs (Intel Xeon).", "Together these used 11 vCPU-minutes."]}}